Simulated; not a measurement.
{"formula": "LaCuTe2", "space_group": "P2_1/c", "property": "phonon spectrum", "method": {"name": "harmonic phonons by finite displacements in r²SCAN+rVV10", "program": "The DFT code for the forces and phonopy 4.13 for the interpolation, with our own scripts for the force constants and sums", "known_error": "In our tests of r²SCAN on insulators without moments, the highest optical frequency at Γ, without any longitudinal shift, was typically 1.3% from the measured one (91 crystals) and the entropy at 298 K 1.2% (62), with nine in ten within about 6 and 4%, but one soft polar mode was 30% too low."}, "notes": ["The force constants are from frozen waves at 8 distinct wavevectors, on a superlattice that is at least 14 Å across.", "The LO–TO splitting is from Born charges and ε∞ found by perturbation theory with r²SCAN.", "The optical frequencies at Γ are without the shift of the longitudinal modes.", "The sums over the modes are given whether or not the crystal survives to each temperature, and leave out anharmonicity and thermal expansion.", "An instability between the calculated wavevectors could be missed, as could a weak one to a uniform strain.", "The Debye temperature is that of a Debye spectrum with the same mean frequency, and can lie far from the usual one, which rests on the sound waves.", "The dispersion's lines are in the reciprocal axes of the conventional cell, and run from Γ up to the wave that doubles the primitive cell. A point with * is interpolated, which is least sure for the lowest branches, and can make a real mode imaginary. At ζ = 0 the longitudinal modes have their shift for that direction.", "Wavevectors q are in the reciprocal axes of the conventional cell.", "The values leave out spin–orbit coupling.", "The remaining notes are on the crystal's structure and ground state.", "r²SCAN+rVV10 puts Cu's and Ag's filled d levels too high, so such a compound's gap is typically 0.6 to 1.1 eV too narrow, and can close.", "With spin–orbit coupling a gap in r²SCAN+rVV10 is usually too narrow, so it needn't be nearer the real one than the gap without."], "caution": "The crystal's structure or ground state is in some doubt; see the notes after the results.", "values": {"has_imaginary_modes": false, "highest_frequency_cm-1": 179, "optical_frequencies_at_gamma_cm-1": [52, 54, 54, 57, 60, 63, 68, 72, 75, 77, 78, 80, 82, 83, 84, 86, 95, 98, 99, 102, 107, 107, 112, 116, 122, 125, 125, 126, 129, 134, 134, 134, 139, 140, 140, 142, 142, 144, 146, 147, 148, 150, 151, 151, 156], "highest_longitudinal_frequency_at_gamma_cm-1": 179, "frequencies_at_zone_boundary_cm-1": {"q = (1/2, 0, 0)": [36, 36, 37, 41, 52, 53, 60, 61, 62, 66, 66, 68, 72, 76, 78, 82, 83, 89, 92, 94, 97, 98, 103, 105, 109, 112, 113, 114, 126, 127, 129, 131, 133, 134, 135, 137, 139, 142, 142, 144, 144, 145, 145, 149, 152, 157, 158, 165], "q = (0, 0, 1/2)": [37, 37, 41, 41, 59, 59, 64, 64, 66, 66, 71, 71, 74, 74, 74, 74, 86, 86, 95, 95, 99, 99, 100, 100, 109, 109, 118, 118, 122, 122, 128, 128, 133, 133, 138, 138, 139, 139, 142, 142, 147, 147, 149, 149, 153, 153, 158, 158], "q = (1/2, 0, 1/2)": [38, 38, 44, 44, 55, 55, 61, 61, 67, 67, 70, 70, 78, 78, 83, 83, 84, 84, 92, 92, 94, 94, 101, 101, 111, 111, 115, 115, 125, 125, 127, 127, 129, 129, 138, 138, 140, 140, 144, 144, 147, 147, 149, 149, 154, 154, 155, 155], "q = (0, 1/2, 0)": [39, 39, 43, 43, 57, 57, 62, 62, 64, 64, 72, 72, 76, 76, 82, 82, 83, 83, 86, 86, 94, 94, 102, 102, 114, 114, 117, 117, 125, 125, 126, 126, 135, 135, 137, 137, 139, 139, 143, 143, 146, 146, 149, 149, 151, 151, 169, 169], "q = (1/2, 1/2, 0)": [40, 40, 48, 48, 54, 54, 57, 57, 62, 62, 73, 73, 74, 74, 80, 80, 83, 83, 90, 90, 94, 94, 110, 110, 115, 115, 119, 119, 122, 122, 126, 126, 132, 132, 133, 133, 140, 140, 144, 144, 146, 146, 148, 148, 155, 155, 159, 159], "q = (1/2, 1/2, 1/2)": [43, 43, 46, 46, 53, 53, 56, 56, 62, 62, 68, 68, 74, 74, 79, 79, 88, 88, 90, 90, 105, 105, 105, 105, 117, 117, 119, 119, 124, 124, 128, 128, 131, 131, 135, 135, 140, 140, 144, 144, 147, 147, 149, 149, 150, 150, 152, 152], "q = (0, 1/2, 1/2)": [45, 45, 50, 50, 53, 53, 56, 56, 63, 63, 73, 73, 74, 74, 81, 81, 83, 83, 93, 93, 96, 96, 109, 109, 115, 115, 118, 118, 120, 120, 126, 126, 135, 135, 137, 137, 140, 140, 142, 142, 145, 145, 146, 146, 152, 152, 159, 159]}, "dispersion_cm-1": {"(ζ, 0, 0)": {"ζ = 0": [0, 0, 0, 52, 53, 54, 57, 60, 63, 68, 72, 76, 77, 78, 80, 83, 83, 86, 89, 95, 98, 99, 103, 107, 107, 112, 116, 122, 125, 125, 128, 129, 134, 134, 134, 139, 140, 140, 142, 144, 146, 147, 148, 150, 151, 151, 156, 167], "ζ = 1/4*": [21, 24, 34, 44, 52, 52, 57, 59, 64, 67, 68, 72, 75, 78, 80, 81, 86, 89, 90, 94, 97, 98, 102, 108, 108, 113, 116, 119, 120, 128, 129, 130, 133, 135, 135, 136, 141, 141, 142, 144, 145, 146, 148, 149, 151, 155, 157, 166], "ζ = 1/2": [36, 36, 37, 41, 52, 53, 60, 61, 62, 66, 66, 68, 72, 76, 78, 82, 83, 89, 92, 94, 97, 98, 103, 105, 109, 112, 113, 114, 126, 127, 129, 131, 133, 134, 135, 137, 139, 142, 142, 144, 144, 145, 145, 149, 152, 157, 158, 165]}, "(0, ζ, 0)": {"ζ = 0": [0, 0, 0, 52, 53, 54, 57, 60, 63, 68, 72, 75, 77, 78, 80, 83, 83, 84, 87, 95, 98, 100, 102, 107, 107, 112, 119, 122, 125, 125, 126, 129, 134, 134, 138, 139, 140, 141, 142, 142, 144, 146, 147, 148, 150, 151, 156, 179], "ζ = 1/4*": [21, 23, 40, 50, 53, 57, 59, 62, 64, 65, 67, 69, 70, 79, 79, 83, 84, 87, 90, 93, 95, 99, 100, 108, 109, 112, 119, 121, 123, 125, 126, 126, 134, 134, 135, 137, 140, 141, 142, 143, 145, 146, 149, 150, 151, 153, 158, 176], "ζ = 1/2": [39, 39, 43, 43, 57, 57, 62, 62, 64, 64, 72, 72, 76, 76, 82, 82, 83, 83, 86, 86, 94, 94, 102, 102, 114, 114, 117, 117, 125, 125, 126, 126, 135, 135, 137, 137, 139, 139, 143, 143, 146, 146, 149, 149, 151, 151, 169, 169]}, "(0, 0, ζ)": {"ζ = 0": [0, 0, 0, 52, 53, 54, 60, 61, 63, 68, 72, 75, 77, 78, 80, 83, 83, 84, 86, 95, 98, 99, 104, 107, 107, 112, 116, 122, 125, 125, 127, 129, 134, 134, 139, 139, 140, 140, 142, 144, 146, 147, 148, 150, 151, 151, 156, 162], "ζ = 1/4*": [20, 22, 38, 49, 53, 55, 57, 62, 66, 69, 70, 73, 74, 76, 79, 83, 84, 86, 88, 94, 99, 100, 104, 106, 108, 109, 117, 119, 124, 125, 128, 130, 134, 134, 136, 137, 140, 141, 142, 143, 146, 148, 148, 149, 151, 152, 156, 161], "ζ = 1/2": [37, 37, 41, 41, 59, 59, 64, 64, 66, 66, 71, 71, 74, 74, 74, 74, 86, 86, 95, 95, 99, 99, 100, 100, 109, 109, 118, 118, 122, 122, 128, 128, 133, 133, 138, 138, 139, 139, 142, 142, 147, 147, 149, 149, 153, 153, 158, 158]}}, "density_of_states": {"bin_width_cm-1": 10, "percent_of_modes": [0, 0, 1, 3, 5, 7, 8, 8, 7, 7, 5, 8, 9, 10, 15, 7, 1, 0]}, "mean_frequency_cm-1": 104, "mean_frequency_by_element_cm-1": {"La": 101, "Cu": 104, "Te": 106}, "debye_temperature_of_the_mean_frequency_K": 200, "widest_gap_cm-1": 0, "zero_point_energy_meV_per_atom": 19.4, "vibrational_free_energy_meV_per_atom": {"50 K": 18, "100 K": 11, "200 K": -18, "298 K": -58, "600 K": -227, "1000 K": -510}, "vibrational_entropy_J_per_K_mol_atoms": {"50 K": 7.4, "100 K": 19.2, "200 K": 34.7, "298 K": 44.3, "600 K": 61.5, "1000 K": 74.2}, "isochoric_heat_capacity_J_per_K_mol_atoms": {"50 K": 12.8, "100 K": 20.5, "200 K": 23.7, "298 K": 24.4, "600 K": 24.8, "1000 K": 24.9}, "isochoric_specific_heat_at_298_K_J_per_g_K": 0.213, "mean_on_site_force_constant_N_per_m": {"La": 96, "Cu": 45, "Te": 95}, "rms_displacement_along_one_axis_at_298_K_Å": {"La": 0.1, "Cu": 0.132, "Te": 0.098}, "rms_displacement_along_one_axis_at_0_K_Å": {"La": 0.038, "Cu": 0.055, "Te": 0.039}, "rms_displacement_by_axis_at_298_K_Å": {"La": {"a": 0.108, "b": 0.091, "c": 0.1}, "Cu": {"a": 0.128, "b": 0.141, "c": 0.126}, "Te": {"a": 0.104, "b": 0.093, "c": 0.098}}}, "structure": {"cell": {"a": 7.184, "b": 8.088, "c": 7.677, "beta": 95.73}, "sites": [["La", "4e", 0.1916, 0.0487, 0.3021], ["Cu", "4e", 0.443, 0.6519, 0.4516], ["Te", "4e", 0.0934, 0.7192, 0.4971], ["Te", "4e", 0.399, 0.11, 0.724]], "relaxed_in": "r²SCAN+rVV10", "starting_structure": "a calculated one from the Alexandria database"}, "ground_state": {"method": "r²SCAN+rVV10", "program": "dft", "energy_above_hull_meV_per_atom": 45, "magnetic_order": "none"}, "notes_on_the_results": {"notes": ["The zone's boundary is listed only where a wave doubles the cell. The softest mode there has 53% of its kinetic energy on La and 44% on Te. La moves furthest.", "The spectrum has no gap wider than 6 cm⁻¹.", "The remaining notes are on the crystal's structure and ground state.", "Learned potentials relaxed some other structures of this formula and put them higher, and DFT didn't calculate them, so one may still be lower."]}, "run_times": {"this_property": ["r²SCAN+rVV10 single point, 109 runs: from 19 s (16 atoms, 192 k-points) to 6.7 min (32 atoms, 96 k-points) on 16 vCPUs, summing to 4.6 h.", "r²SCAN DFPT permittivity and Born charges with their ground state (16 atoms, 60 k-points, 252-point k-mesh for the density and further k-points of its own for the field's response): 5.3 min on 16 vCPUs (AMD EPYC).", "phonopy, phonon spectrum and thermal properties from given force constants (16 atoms): 5 s on 4 vCPUs (AMD EPYC).", "phonopy, phonon density of states from given force constants (16 atoms): 2 s on 4 vCPUs (AMD EPYC).", "phonopy, phonon dispersion from given force constants (16 atoms): 2 s on 4 vCPUs (AMD EPYC).", "Together these used 75 vCPU-hours."]}}